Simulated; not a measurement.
{"formula": "Y4CoIr", "space_group": "C2/c", "property": "Bader charges", "method": {"name": "r²SCAN, with Bader's analysis of the density", "program": "our DFT code", "known_error": "In our tests on over 100 crystals, our DFT code's and VASP's mean charges of an element differed by 0.01 e in the median, and by about 0.3 e at most, in perchlorates, where our DFT code's match a calculation with all the electrons."}, "notes": ["Sites are numbered by element in the order of the structure's list, and are given only where an element's atoms differ by 0.05 e or more.", "A Bader charge is not an oxidation state: in a salt it's usually smaller, and in an alloy it also counts how the atoms share the space.", "Our own script averages the atoms' charges, and gives any maximum of the density on a bond between two like atoms of a non-metal or metalloid to those atoms.", "Electrons between the atoms, as in an electride, count as an atom's unless the density has a maximum there.", "The values leave out spin–orbit coupling.", "The remaining notes are on the crystal's structure and ground state.", "r²SCAN puts the magnetic metals Cr, Fe and Co too low in energy beside many of their compounds, so one that has been made can seem unstable, most of all where that element is among its competing phases.", "r²SCAN can give a metal moments that are too large, or that the real one lacks, and can choose the wrong order."], "values": {"mean_charges_e": {"Y": 1.31, "Co": -2.19, "Ir": -3.04}, "charges_of_unlike_sites_e": {"Y1": 1.33, "Y2": 1.28}, "mean_basin_volumes_Å3": {"Y": 19.9, "Co": 28.7, "Ir": 40.9}}, "structure": {"cell": {"a": 8.941, "b": 12.867, "c": 6.316, "beta": 124.69}, "sites": [["Y", "8f", 0.1294, 0.1769, 0.0977], ["Y", "8f", 0.1987, 0.4395, 0.2623], ["Co", "4e", 0, 1.0009, 0.25], ["Ir", "4e", 0, 0.6368, 0.25]], "relaxed_in": "r²SCAN", "starting_structure": "a calculated one from the Alexandria database"}, "ground_state": {"method": "r²SCAN", "program": "our DFT code", "energy_above_hull_meV_per_atom": 63, "magnetic_order": "ferrimagnetic"}, "run_times": {"this_property": ["Our DFT code, r²SCAN single point with Bader charges (12 atoms, 320 k-points, spin-polarised): 2.2 min on 16 vCPUs (Intel Xeon)."]}}